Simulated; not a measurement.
{"series": "V on Ge's site in different crystals", "what_changes": "the host, in order of its band gap", "about": "These values are gathered from the members' own records, and the series may have further members that aren't given here. A pair of members is compared in the methods that have both. The methods disagree on it if two put it in opposite orders, each by more than any stated margin, and it's otherwise too close to tell if one is within that margin. Signs are counted likewise. A percentage is null where the mean size is within the margin. Agreement between methods doesn't show that they're right.", "quantities": [{"quantity": "the donor level, at which it stops being positive, in eV below the conduction-band bottom", "methods_and_checks": ["Each member is one guest atom in a supercell at one k-point, corrected for the cell's size, and usually by a larger cell in r²SCAN, which in narrow gaps has four. With VASP its structures were searched for in PBEsol and relaxed in r²SCAN, with rVV10 where that is named. The hybrids HSE06 and DD-RSH-CAM, in our DFT code, start mainly from those and from each other's, and r²SCAN's levels are set against HSE06's band edges, so the three aren't independent. Spin–orbit coupling is left out. Where an element has several sites, members may be on different ones. A value that isn't settled is left out, and the members' own records have further doubts. On 104 measured levels r²SCAN was 14% of the gap off on average, which passed our mark. It missed on 3d metals on a site and in Ge. On 105 measured levels HSE06 was 13% of the gap off on average, which passed our mark. It missed on 3d metals on a site, on interstitials and in Ge. On 98 measured levels DD-RSH-CAM was 16% of the gap off on average, which passed our mark. It missed on 3d metals on a site, on interstitials, in Ge, on single acceptors, on interstitial hydrogen and on 3d metals. The tests of the method as it's run here weren't blind: the calculation, and our rules for which values count, were refined after results on those cases had been seen, though nothing was fitted to them. In earlier blind tests against measurement, all three passed our mark on hydrogen and missed it on single donors, and r²SCAN passed it on 3d metals and missed it on single acceptors. A level in the gap is never negative, so the tally of signs says nothing here."], "members": [{"member": "Ge (Fd-3m)", "note": "None is counted, though there may be one, in each method."}, {"member": "GeTe (R3m)", "note": "None was found in each method."}, {"member": "GeSi3 (P-4m2)", "note": "None was found in r²SCAN and HSE06. It isn't settled in DD-RSH-CAM."}, {"member": "GeSi (F-43m)", "note": "None was found in DD-RSH-CAM. None is counted, though there may be one, in r²SCAN. It isn't settled in HSE06."}, {"member": "GeSe (Pnma)", "note": "None was found in HSE06 and DD-RSH-CAM. None is counted, though there may be one, in r²SCAN+rVV10."}, {"member": "Ge4Se3S (P-1)", "note": "None was found in HSE06 and DD-RSH-CAM. It has no larger supercell.", "r²SCAN+rVV10": 1.39}, {"member": "Ge4SeS3 (P-1)", "note": "None was found in DD-RSH-CAM. It isn't settled in HSE06.", "r²SCAN+rVV10": 1.56}, {"member": "GeSe2 (I-42d)", "note": "None is counted, though there may be one, in DD-RSH-CAM.", "r²SCAN+rVV10": 1.95, "HSE06": 2.38}, {"member": "GeO2 (P4_2/mnm)", "r²SCAN": 2.42, "HSE06": 3.03, "DD-RSH-CAM": 4.21}, {"member": "GeO2 (P3_121)", "r²SCAN": 1.82, "HSE06": 2.29, "DD-RSH-CAM": 4.33}]}, {"quantity": "the acceptor level, at which it turns negative, in eV above the valence-band top", "methods_and_checks": ["Each member is one guest atom in a supercell at one k-point, corrected for the cell's size, and usually by a larger cell in r²SCAN, which in narrow gaps has four. With VASP its structures were searched for in PBEsol and relaxed in r²SCAN, with rVV10 where that is named. The hybrids HSE06 and DD-RSH-CAM, in our DFT code, start mainly from those and from each other's, and r²SCAN's levels are set against HSE06's band edges, so the three aren't independent. Spin–orbit coupling is left out. Where an element has several sites, members may be on different ones. A value that isn't settled is left out, and the members' own records have further doubts. On 104 measured levels r²SCAN was 14% of the gap off on average, which passed our mark. It missed on 3d metals on a site and in Ge. On 105 measured levels HSE06 was 13% of the gap off on average, which passed our mark. It missed on 3d metals on a site, on interstitials and in Ge. On 98 measured levels DD-RSH-CAM was 16% of the gap off on average, which passed our mark. It missed on 3d metals on a site, on interstitials, in Ge, on single acceptors, on interstitial hydrogen and on 3d metals. The tests of the method as it's run here weren't blind: the calculation, and our rules for which values count, were refined after results on those cases had been seen, though nothing was fitted to them. In earlier blind tests against measurement, all three passed our mark on hydrogen and missed it on single donors, and r²SCAN passed it on 3d metals and missed it on single acceptors. A level in the gap is never negative, so the tally of signs says nothing here."], "members": [{"member": "Ge (Fd-3m)", "note": "A spread carrier makes it less sure in HSE06 and DD-RSH-CAM. It isn't settled in r²SCAN.", "HSE06": 0.04, "DD-RSH-CAM": 0.14}, {"member": "GeTe (R3m)", "note": "None was found in each method."}, {"member": "GeSi3 (P-4m2)", "note": "It isn't settled in DD-RSH-CAM.", "r²SCAN": 0.21, "HSE06": 0.1}, {"member": "GeSi (F-43m)", "note": "A spread carrier makes it less sure in DD-RSH-CAM. It isn't settled in HSE06.", "r²SCAN": 0.12, "DD-RSH-CAM": 0.24}, {"member": "GeSe (Pnma)", "note": "None was found in HSE06 and DD-RSH-CAM.", "r²SCAN+rVV10": 1.34}, {"member": "Ge4Se3S (P-1)", "note": "None was found in each method. It has no larger supercell."}, {"member": "Ge4SeS3 (P-1)", "note": "None was found in r²SCAN+rVV10 and DD-RSH-CAM. It isn't settled in HSE06."}, {"member": "GeSe2 (I-42d)", "r²SCAN+rVV10": 1.33, "HSE06": 1.05, "DD-RSH-CAM": 0.61}, {"member": "GeO2 (P4_2/mnm)", "r²SCAN": 3.17, "HSE06": 2.69, "DD-RSH-CAM": 3.03}, {"member": "GeO2 (P3_121)", "r²SCAN": 5.14, "HSE06": 4.86, "DD-RSH-CAM": 5.8}], "agreement": {"margin": 0.05, "all methods": {"on_each_member's_sign": {"agree": 5, "disagree": 0, "too_close_to_tell": 1}, "on_each_pair's_order": {"agree": 10, "disagree": 0}}, "DD-RSH-CAM against HSE06": {"on_each_member's_sign": {"agree": 3, "disagree": 0, "too_close_to_tell": 1}, "on_each_pair's_order": {"agree": 6, "disagree": 0}, "mean_difference": 0.235, "mean_absolute_difference_as_percent_of_the_mean_size": 21.1, "mean_absolute_difference_in_changes_between_members_as_percent_of_their_mean_size": 27.2}, "r²SCAN against HSE06": {"on_each_member's_sign": {"agree": 3, "disagree": 0}, "on_each_pair's_order": {"agree": 3, "disagree": 0}, "mean_difference": 0.29, "mean_absolute_difference_as_percent_of_the_mean_size": 11.4, "mean_absolute_difference_in_changes_between_members_as_percent_of_their_mean_size": 7.8}}}, {"quantity": "formation energy from the elements at 0 K, with the Fermi level in mid-gap, in eV", "methods_and_checks": ["The guest comes from its element at 0 K, and any atom that it replaces returns to its own, so no compound limits their chemical potentials. The Fermi level is in the middle of HSE06's gap, and each method has its own lowest charge there. The elements have r²SCAN's structures and magnetic orders in each method, but for weak moments and moves worth under 0.05 eV, and any change that r²SCAN found in a larger supercell is added in each. Unless it's noted otherwise, the r²SCAN and rev-vdW-DF2 values are VASP's, shifted by our DFT code's difference from it on single points in r²SCAN. The HSE06 value comes from the same code and supercells as its levels, with no dispersion forces. The rev-vdW-DF2 value comes from single points in VASP on r²SCAN's structures and spins, at each charge within 0.5 eV of the lowest in r²SCAN. HSE06's and rev-vdW-DF2's formation energies haven't been checked against measurements."], "members": [{"member": "Ge (Fd-3m)", "note": "HSE06's value rests on elemental V, and a hybrid is poorly suited to a metal with partly filled d bands.", "r²SCAN": 1.48, "HSE06": 1.17, "rev-vdW-DF2": 1.94}, {"member": "GeTe (R3m)", "note": "HSE06's value rests on elemental V, and a hybrid is poorly suited to a metal with partly filled d bands.", "r²SCAN+rVV10": -0.67, "HSE06": -1.51, "rev-vdW-DF2": 0.43}, {"member": "GeSi3 (P-4m2)", "note": "HSE06's value rests on elemental V, and a hybrid is poorly suited to a metal with partly filled d bands.", "r²SCAN": 2.37, "HSE06": 1.98, "rev-vdW-DF2": 2.65}, {"member": "GeSi (F-43m)", "r²SCAN": 2.1, "rev-vdW-DF2": 2.38}, {"member": "GeSe (Pnma)", "note": "HSE06's value rests on elemental V, and a hybrid is poorly suited to a metal with partly filled d bands.", "r²SCAN+rVV10": -0.65, "HSE06": -1.49, "rev-vdW-DF2": 0.38}, {"member": "Ge4Se3S (P-1)", "note": "HSE06's value rests on elemental V, and a hybrid is poorly suited to a metal with partly filled d bands. It has no larger supercell.", "r²SCAN+rVV10": -0.85, "HSE06": -1.66, "rev-vdW-DF2": 0.26}, {"member": "Ge4SeS3 (P-1)", "r²SCAN+rVV10": -1.1, "rev-vdW-DF2": 0.05}, {"member": "GeSe2 (I-42d)", "note": "The charge in mid-gap is 0 in r²SCAN+rVV10, −1 in HSE06, 0 in rev-vdW-DF2. HSE06's value rests on elemental V, and a hybrid is poorly suited to a metal with partly filled d bands.", "r²SCAN+rVV10": -0.83, "HSE06": -1.21, "rev-vdW-DF2": -0.55}, {"member": "GeO2 (P4_2/mnm)", "note": "HSE06's value rests on elemental V, and a hybrid is poorly suited to a metal with partly filled d bands.", "r²SCAN": -2.43, "HSE06": -2.73, "rev-vdW-DF2": -2.15}, {"member": "GeO2 (P3_121)", "note": "HSE06's value rests on elemental V, and a hybrid is poorly suited to a metal with partly filled d bands.", "r²SCAN": -2.9, "HSE06": -2.73, "rev-vdW-DF2": -3.01}], "agreement": {"margin": 0.1, "all methods": {"on_each_member's_sign": {"agree": 6, "disagree": 3, "too_close_to_tell": 1}, "on_each_pair's_order": {"agree": 30, "disagree": 4, "too_close_to_tell": 2}}, "HSE06 against rev-vdW-DF2": {"on_each_member's_sign": {"agree": 5, "disagree": 3}, "on_each_pair's_order": {"agree": 23, "disagree": 3, "too_close_to_tell": 2}, "mean_difference": -1.02, "mean_absolute_difference_as_percent_of_the_mean_size": 76.4, "mean_absolute_difference_in_changes_between_members_as_percent_of_their_mean_size": 41.1}, "r²SCAN against rev-vdW-DF2": {"on_each_member's_sign": {"agree": 5, "disagree": 0}, "on_each_pair's_order": {"agree": 10, "disagree": 0}, "mean_difference": -0.238, "mean_absolute_difference_as_percent_of_the_mean_size": 11.6, "mean_absolute_difference_in_changes_between_members_as_percent_of_their_mean_size": 7.2}, "r²SCAN+rVV10 against rev-vdW-DF2": {"on_each_member's_sign": {"agree": 1, "disagree": 3, "too_close_to_tell": 1}, "on_each_pair's_order": {"agree": 7, "disagree": 1, "too_close_to_tell": 2}, "mean_difference": -0.934, "mean_absolute_difference_as_percent_of_the_mean_size": 279.6, "mean_absolute_difference_in_changes_between_members_as_percent_of_their_mean_size": 79.5}}}]}